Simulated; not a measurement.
{"series": "A metal's adatom takes a ligand from the terrace and desorbs (the metal and its face: Ru on Ru(0001); the element that it takes: F; the atoms of that element that it already has: 4; its other ligands, which are O atoms: 0)", "what_changes": "the atoms of that element on the cell's terrace", "about": "These values are gathered from the members' own records, and the series may have further members that aren't given here. A pair of members is compared in the methods that have both. The methods disagree on it if two put it in opposite orders, each by more than any stated margin, and it's otherwise too close to tell if one is within that margin. Signs are counted likewise. A percentage is null where the mean size is within the margin. Agreement between methods doesn't show that they're right.", "quantities": [{"quantity": "the barrier to the ligand's uptake, from the lowest earlier minimum, in eV", "methods_and_checks": ["Plane-wave PAW DFT on slabs in the DFT code, with no zero-point terms. A learned potential proposed the structures, r²SCAN+rVV10 converged them, and any other method is a single point on those. This sort of step hasn't been checked against measurements. In a related check of 14 measured bonds of H, O, Cl and I atoms to metals, r²SCAN+rVV10 overbound by a mean 12% (28% in the four with a halogen), where RPBE erred by 5%. RPBE has no dispersion term, so can put a state that dispersion binds, as it does a large adsorbed molecule, far too high. The methods' agreement is therefore also counted without it. Each member's path starts from just one arrangement. So a difference of several tenths of an eV, or as much as a barrier itself, may only reflect the side from which the ligand comes, or a missed path."], "members": [{"member": "1", "note": "Another ligand's bond also changes on the way, so the path isn't that of this uptake alone."}, {"member": "4", "note": "Its own record lists a doubt. It counts from a form of the surface 0.15 eV below the prepared one. The barrier counts from before a move of 2.6 Å to the path's start, whose own saddle wasn't located. ", "r²SCAN+rVV10": 0.74, "rev-vdW-DF2": 0.68, "RPBE": 0.52}, {"member": "9", "note": "Its own record lists a doubt.", "r²SCAN+rVV10": 0.68, "rev-vdW-DF2": 0.48, "RPBE": 0.49}], "agreement": {"margin": 0.03, "all methods but RPBE": {"on_each_member's_sign": {"agree": 2, "disagree": 0}, "on_each_pair's_order": {"agree": 1, "disagree": 0}}, "all methods": {"on_each_member's_sign": {"agree": 2, "disagree": 0}, "on_each_pair's_order": {"agree": 0, "disagree": 0, "too_close_to_tell": 1}}, "rev-vdW-DF2 against r²SCAN+rVV10": {"on_each_member's_sign": {"agree": 2, "disagree": 0}, "on_each_pair's_order": {"agree": 1, "disagree": 0}, "mean_difference": -0.13, "mean_absolute_difference_as_percent_of_the_mean_size": 18.3, "mean_absolute_difference_in_changes_between_members_as_percent_of_their_mean_size": 233.3}, "RPBE against r²SCAN+rVV10": {"on_each_member's_sign": {"agree": 2, "disagree": 0}, "on_each_pair's_order": {"agree": 0, "disagree": 0, "too_close_to_tell": 1}, "mean_difference": -0.205, "mean_absolute_difference_as_percent_of_the_mean_size": 28.9, "mean_absolute_difference_in_changes_between_members_as_percent_of_their_mean_size": 50.0}}}, {"quantity": "the reaction energy of the ligand's uptake, to the lowest adsorbed product found, in eV", "methods_and_checks": ["Plane-wave PAW DFT on slabs in the DFT code, with no zero-point terms. A learned potential proposed the structures, r²SCAN+rVV10 converged them, and any other method is a single point on those. This sort of step hasn't been checked against measurements. In a related check of 14 measured bonds of H, O, Cl and I atoms to metals, r²SCAN+rVV10 overbound by a mean 12% (28% in the four with a halogen), where RPBE erred by 5%. RPBE has no dispersion term, so can put a state that dispersion binds, as it does a large adsorbed molecule, far too high. The methods' agreement is therefore also counted without it."], "members": [{"member": "1", "note": "Its own record lists a doubt.", "r²SCAN+rVV10": 0.44, "rev-vdW-DF2": 0.4, "RPBE": 0.27}, {"member": "4", "note": "Its own record lists a doubt. It counts from a form of the surface 0.15 eV below the prepared one.", "r²SCAN+rVV10": 0.43, "rev-vdW-DF2": 0.4, "RPBE": 0.28}, {"member": "9", "note": "Its own record lists a doubt.", "r²SCAN+rVV10": -0.08, "rev-vdW-DF2": -0.18, "RPBE": -0.13}], "agreement": {"margin": 0.03, "all methods but RPBE": {"on_each_member's_sign": {"agree": 3, "disagree": 0}, "on_each_pair's_order": {"agree": 2, "disagree": 0, "too_close_to_tell": 1}}, "all methods": {"on_each_member's_sign": {"agree": 3, "disagree": 0}, "on_each_pair's_order": {"agree": 2, "disagree": 0, "too_close_to_tell": 1}}, "rev-vdW-DF2 against r²SCAN+rVV10": {"on_each_member's_sign": {"agree": 3, "disagree": 0}, "on_each_pair's_order": {"agree": 2, "disagree": 0, "too_close_to_tell": 1}, "mean_difference": -0.0567, "mean_absolute_difference_as_percent_of_the_mean_size": 17.9, "mean_absolute_difference_in_changes_between_members_as_percent_of_their_mean_size": 13.5}, "RPBE against r²SCAN+rVV10": {"on_each_member's_sign": {"agree": 3, "disagree": 0}, "on_each_pair's_order": {"agree": 2, "disagree": 0, "too_close_to_tell": 1}, "mean_difference": -0.123, "mean_absolute_difference_as_percent_of_the_mean_size": 38.9, "mean_absolute_difference_in_changes_between_members_as_percent_of_their_mean_size": 23.1}}}, {"quantity": "the desorption energy of the lowest adsorbed product found, in eV", "methods_and_checks": ["Plane-wave PAW DFT on slabs in the DFT code, with no zero-point terms. A learned potential proposed the structures, r²SCAN+rVV10 converged them, and any other method is a single point on those. This sort of step hasn't been checked against measurements. In a related check of 14 measured bonds of H, O, Cl and I atoms to metals, r²SCAN+rVV10 overbound by a mean 12% (28% in the four with a halogen), where RPBE erred by 5%. RPBE has no dispersion term, so can put a state that dispersion binds, as it does a large adsorbed molecule, far too high. The methods' agreement is therefore also counted without it."], "members": [{"member": "1", "note": "Its own record lists a doubt.", "r²SCAN+rVV10": 4.84, "rev-vdW-DF2": 4.36, "RPBE": 2.71}, {"member": "4", "note": "Its own record lists a doubt.", "r²SCAN+rVV10": 4.79, "rev-vdW-DF2": 4.3, "RPBE": 2.58}, {"member": "9", "note": "Its own record lists a doubt.", "r²SCAN+rVV10": 3.87, "rev-vdW-DF2": 3.29, "RPBE": 1.22}], "agreement": {"margin": 0.03, "all methods but RPBE": {"on_each_member's_sign": {"agree": 3, "disagree": 0}, "on_each_pair's_order": {"agree": 3, "disagree": 0}}, "all methods": {"on_each_member's_sign": {"agree": 3, "disagree": 0}, "on_each_pair's_order": {"agree": 3, "disagree": 0}}, "rev-vdW-DF2 against r²SCAN+rVV10": {"on_each_member's_sign": {"agree": 3, "disagree": 0}, "on_each_pair's_order": {"agree": 3, "disagree": 0}, "mean_difference": -0.517, "mean_absolute_difference_as_percent_of_the_mean_size": 11.5, "mean_absolute_difference_in_changes_between_members_as_percent_of_their_mean_size": 10.3}, "RPBE against r²SCAN+rVV10": {"on_each_member's_sign": {"agree": 3, "disagree": 0}, "on_each_pair's_order": {"agree": 3, "disagree": 0}, "mean_difference": -2.33, "mean_absolute_difference_as_percent_of_the_mean_size": 51.8, "mean_absolute_difference_in_changes_between_members_as_percent_of_their_mean_size": 53.6}}}, {"quantity": "the reaction energy, to the product in the gas, in eV", "methods_and_checks": ["Plane-wave PAW DFT on slabs in the DFT code, with no zero-point terms. A learned potential proposed the structures, r²SCAN+rVV10 converged them, and any other method is a single point on those. This sort of step hasn't been checked against measurements. In a related check of 14 measured bonds of H, O, Cl and I atoms to metals, r²SCAN+rVV10 overbound by a mean 12% (28% in the four with a halogen), where RPBE erred by 5%. RPBE has no dispersion term, so can put a state that dispersion binds, as it does a large adsorbed molecule, far too high. The methods' agreement is therefore also counted without it."], "members": [{"member": "1", "note": "Its own record lists a doubt.", "r²SCAN+rVV10": 5.28, "rev-vdW-DF2": 4.75, "RPBE": 2.98}, {"member": "4", "note": "Its own record lists a doubt. It counts from a form of the surface 0.15 eV below the prepared one.", "r²SCAN+rVV10": 5.22, "rev-vdW-DF2": 4.7, "RPBE": 2.86}, {"member": "9", "note": "Its own record lists a doubt.", "r²SCAN+rVV10": 3.8, "rev-vdW-DF2": 3.11, "RPBE": 1.08}], "agreement": {"margin": 0.03, "all methods but RPBE": {"on_each_member's_sign": {"agree": 3, "disagree": 0}, "on_each_pair's_order": {"agree": 3, "disagree": 0}}, "all methods": {"on_each_member's_sign": {"agree": 3, "disagree": 0}, "on_each_pair's_order": {"agree": 3, "disagree": 0}}, "rev-vdW-DF2 against r²SCAN+rVV10": {"on_each_member's_sign": {"agree": 3, "disagree": 0}, "on_each_pair's_order": {"agree": 3, "disagree": 0}, "mean_difference": -0.58, "mean_absolute_difference_as_percent_of_the_mean_size": 12.2, "mean_absolute_difference_in_changes_between_members_as_percent_of_their_mean_size": 11.5}, "RPBE against r²SCAN+rVV10": {"on_each_member's_sign": {"agree": 3, "disagree": 0}, "on_each_pair's_order": {"agree": 3, "disagree": 0}, "mean_difference": -2.46, "mean_absolute_difference_as_percent_of_the_mean_size": 51.6, "mean_absolute_difference_in_changes_between_members_as_percent_of_their_mean_size": 28.4}}}]}